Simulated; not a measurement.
{"property": "hyperfine couplings of a paramagnetic defect, as ESR and ENDOR would see them", "host": "4H-SiC", "formula": "SiC", "defect": "Al on a site of Si next to B on a site of C", "symbol": "Al_Si–B_C", "charge": 1, "spin_S": "1/2", "lies_on": "the hexagonal site of Si and the quasi-cubic site of C", "method": "Every coupling is calculated by DFT, and not measured, in the plane-wave PAW program VASP 6.6.1 (a patched build), with the tensors as in Szász, Hornos, Marsman and Gali (Phys. Rev. B 88, 075202). Each is under its method's name: the screened hybrid HSE06; DD-PBE0, an unscreened hybrid with a share of 1/ε∞ = 0.151 of exact exchange (with ε∞ from r²SCAN in our DFT code); the meta-GGA r²SCAN; or the GGA PBEsol. With less exact exchange a trapped carrier tends to spread further. The cell has 160 sites, on r²SCAN's lattice from our DFT code, with the Γ point alone, a cutoff of 400 eV and the PAW files Al_GW, B, C and Si_GW. The starting structure and the spin came from an earlier search over sites, shapes and spins, in r²SCAN and HSE06 in our DFT code. HSE06 relaxed it at that spin, aiming at forces under 0.05 eV/Å. Each method was then made self-consistent at that one structure and spin, from HSE06's orbitals. To show the one k-point's error, which is probably smaller in the hybrids, PBEsol was also run on a 2×2×2 Monkhorst–Pack mesh. The contact term includes VASP's perturbative term for the core's polarisation at B and C, which VASP finds with a GGA's potential in every method. It leaves out the frozen core's polarisation at Al and Si. The calculation is scalar-relativistic, with no spin–orbit coupling, and so has no g shift and no orbital term. It has no vibrations either. Nuclear spins, moments and abundances are from EasySpin's table, after Stone (IAEA INDC(NDS)-0658 and 0650).", "lab_check": "For nuclei other than transition-metal guests' own, the method passed its check against 73 measured couplings of 45 centres: HSE06's median error in a coupling's size was 7%, with 65 within 30%. DD-PBE0's was 7%, r²SCAN's 10% and PBEsol's 19%. HSE06's median error in 16 measured quadrupole couplings' sizes was 8%, and 58 of 71 centres had the point group of their source's model. Signs weren't checked, and many of the measured values were read from abstracts or from others' tables. Another 8 measured centres have no finished calculation.", "known_error": "In tests in HSE06 on a few centres, the largest coupling of the atom with the most spin changed by up to 7% in a cell twice as large (5 centres, in SiC, AlN, Si₃N₄ and HfO₂), by up to 3% with a higher cutoff and finer grids (9 centres), and by under 1% when relaxed further (10). In the first two of those tests, weaker couplings changed by up to 11% and 6%. All of those were at the Γ point. For five more centres in smaller cells of InGaZnO₄, In₂O₃ and ZnO, three of them at a mean-value point, the higher cutoff and finer grids changed none by over 4%. In narrower gaps the spin reaches further, and the errors are larger: for Se⁺ in Si, in PBEsol, 512 sites on a mesh changed the nearest Si's coupling by about 20%, and a weaker one by over a factor of two. Each PAW file was tested on a few small radicals or free ions, against all-electron X2C in PySCF in the same functional, with the coupling's operator by our own code. Each isotope below has VASP's error in a for the worst test with s-like spin, and for the worst with pure p or d spin, whose a comes from polarisation alone, where there was such a test. Those errors are percentages of the all-electron HSE06 value, and a positive one lies on the side away from zero. With p or d spin, much of r²SCAN's and PBEsol's difference from HSE06 in a is this error in the core's treatment, so b and the atoms' spins compare the functionals more fairly. The field gradients weren't tested in that way. Quadrupole couplings of B, Zn, Ga, Ge and In may be somewhat off. Searching 61 defects again, with three times the random moves, found a lower state at 7 of their 183 stable charges (4%).", "definitions": "Couplings are for H = S·A·I, with the state's whole spin S, and include the sign of the isotope's magnetic moment. The isotropic part a is the contact term. The axial part b is half of the dipolar principal value of largest size, so an axial tensor has a + 2b along its axis and a − b across it. At g = 2, 28.0 MHz splits a line by 1 mT. Vzz is the electric field gradient's principal value of largest size, and η is |Vxx − Vyy|/|Vzz|. In the methods other than HSE06, b and Vzz are from the principal values whose axes lie nearest to HSE06's. An atom's spin is the net spin, in electrons, of all the space that is nearer to it than to any other atom, so a vacancy's is shared among its neighbours. The parts by angular momentum are those within its PAW sphere, which misses much of a diffuse orbital and can take in some of a neighbour's. Places are in Å from the defect's middle. They and the axes are in the Cartesian frame of the primitive cell below. A small v is a vacancy.", "notes": ["In the search this charge was never the lowest, at any Fermi level in the gap, so it would be seen only out of equilibrium, as after light or irradiation.", "In HSE06 23% of the net spin lies on the half of the cell's atoms that are furthest from the defect and from its main spins, so its couplings probably depend on the cell's size.", "In r²SCAN the spin has clearly less symmetry than the point group given, so the values there are means over unlike nuclei or directions.", "In PBEsol on the mesh a level is partly filled, or a filled one lies above an empty one, so there the state isn't a gapped ground state at this spin.", "The quadrupole coupling of Al may be somewhat too small, through its PAW file."], "structure_in_HSE06": {"in_words": "One Al lies on a 4-fold site of Si, with 3 C at 1.93 Å and 1 B at 2.38 Å. One B lies 0.31 Å from a 4-fold site of C, with 3 Si at 1.93 to 1.96 Å and 1 Al at 2.38 Å. Those two atoms are 2.38 Å apart.", "atoms_as_element_x_y_z_spin": ["Al -0.97 -0.56 0.41 0.00", "B 0.97 0.56 -0.41 0.17", "C -0.80 -0.46 2.33 0.00", "C -2.41 0.48 -0.34 0.03", "C -0.79 -2.33 -0.34 0.03", "Si 0.68 0.40 -2.32 0.00", "Si 2.34 -0.55 0.43 0.03", "Si 0.69 2.31 0.43 0.03"]}, "spin_on_all_atoms_by_element": {"HSE06": {"Al": 0.0, "B": 0.17, "C": 0.74, "Si": 0.09}, "DD-PBE0": {"Al": 0.0, "B": 0.15, "C": 0.75, "Si": 0.1}, "r²SCAN": {"Al": 0.0, "B": 0.13, "C": 0.79, "Si": 0.08}, "PBEsol": {"Al": 0.0, "B": 0.12, "C": 0.75, "Si": 0.13}, "PBEsol on the mesh": {"Al": 0.01, "B": 0.13, "C": 0.72, "Si": 0.14}}, "isotopes": {"¹¹B": {"I": "3/2", "γ/2π_MHz/T": 13.663, "Q_barn": 0.04059, "natural_abundance_percent": 80.1, "tests_on_radicals": {"with s-like spin": {"all_electron_a_in_HSE06_MHz": 375, "VASP's_error_percent": {"HSE06": 1, "r²SCAN": 2, "PBEsol": 4}}, "with pure p spin": {"all_electron_a_in_HSE06_MHz": -22.0, "VASP's_error_percent": {"HSE06": 99, "r²SCAN": -81, "PBEsol": 5}}, "VASP's_error_in_b_in_HSE06_percent": 2}}, "²⁷Al": {"I": "5/2", "γ/2π_MHz/T": 11.103, "Q_barn": 0.1466, "natural_abundance_percent": 100.0, "tests_on_radicals": {"with s-like spin": {"all_electron_a_in_HSE06_MHz": 640, "VASP's_error_percent": {"HSE06": -1, "r²SCAN": -5, "PBEsol": 0}}, "with pure p spin": {"all_electron_a_in_HSE06_MHz": -118, "VASP's_error_percent": {"HSE06": 4, "r²SCAN": 11, "PBEsol": -4}}, "VASP's_error_in_b_in_HSE06_percent": 0}}, "²⁹Si": {"I": "1/2", "γ/2π_MHz/T": -8.465, "natural_abundance_percent": 4.6832, "tests_on_radicals": {"with s-like spin": {"all_electron_a_in_HSE06_MHz": -416, "VASP's_error_percent": {"HSE06": 1, "r²SCAN": -5, "PBEsol": 2}}, "with pure p spin": {"all_electron_a_in_HSE06_MHz": -145, "VASP's_error_percent": {"HSE06": 3, "r²SCAN": -15, "PBEsol": 8}}, "VASP's_error_in_b_in_HSE06_percent": -1}}, "¹³C": {"I": "1/2", "γ/2π_MHz/T": 10.708, "natural_abundance_percent": 1.07, "tests_on_radicals": {"with s-like spin": {"all_electron_a_in_HSE06_MHz": 288, "VASP's_error_percent": {"HSE06": 1, "r²SCAN": 9, "PBEsol": 5}}, "with pure p spin": {"all_electron_a_in_HSE06_MHz": 83.2, "VASP's_error_percent": {"HSE06": 5, "r²SCAN": 40, "PBEsol": 19}}, "VASP's_error_in_b_in_HSE06_percent": 3}}}, "about_the_shells": "No symmetry was imposed on the runs. The approximate point group has those of the crystal's operations that keep the nearby atoms within 0.07 Å (0.2 Å in a flexible network, if its bonds match), and the main spins and their couplings within 15%, in HSE06 or on a mesh if one was run. Spins and tensors are averaged over it, since the supercell and its k-point often have less symmetry than the defect. Where they split like nuclei by more than that, the group found is too low. A shell is the nuclei of one element that lie about as far from the defect's middle and whose principal values match within about 5% of the largest, by symmetry or by chance. Its values are their mean, and its place, neighbours and axis are those of one of them. Only the defect's own atoms, those with the most spin and the most strongly coupled are given, and none that lies nearly as close to the defect's image in the next cell. The values are for one frozen structure, whose spin can be gathered on fewer atoms than ESR finds. A real centre that hops or tunnels between like distortions shows their average, and one on another of the host's sites may differ.", "approximate_point_group": "Cs", "shells": [{"nucleus": "¹¹B", "count": 1, "role": "the defect's own and the one with the most spin in HSE06", "place_Å": "0.97 0.56 -0.41", "neighbours": "3 Si at 1.93 to 1.96 Å and 1 Al at 2.38 Å", "spin_on_each_atom": {"HSE06": 0.168, "DD-PBE0": 0.148, "r²SCAN": 0.134, "PBEsol": 0.123, "PBEsol on the mesh": 0.131}, "spin_in_its_sphere_in_HSE06": {"s": 0.005, "p": 0.106}, "isotropic_a_MHz": {"HSE06": 4.33, "DD-PBE0": 3.48, "r²SCAN": 14.2, "PBEsol": 4.04, "PBEsol on the mesh": 4.82}, "core's_part_of_a_in_HSE06_MHz": -18.6, "axial_b_MHz": {"HSE06": 13.8, "DD-PBE0": 11.9, "r²SCAN": 11.0, "PBEsol": 9.0, "PBEsol on the mesh": 8.39}, "principal_values_in_HSE06_MHz": [31.9, -11.9, -7.02], "axis_of_b_in_HSE06": "-0.50 0.87 0.00", "quadrupole_coupling_eQVzz/h_MHz": {"HSE06": 4.84, "DD-PBE0": 4.69, "r²SCAN": 4.62, "PBEsol": 4.23, "PBEsol on the mesh": 4.32}, "η_in_HSE06": 0.36}, {"nucleus": "²⁷Al", "count": 1, "role": "the defect's own", "place_Å": "-0.97 -0.56 0.41", "from_the_nearest_atom_with_the_most_spin_Å": 2.38, "neighbours": "3 C at 1.93 Å and 1 B at 2.38 Å", "spin_on_each_atom": {"HSE06": 0.0, "DD-PBE0": 0.002, "r²SCAN": 0.001, "PBEsol": 0.004, "PBEsol on the mesh": 0.006}, "spin_in_its_sphere_in_HSE06": {"s": -0.001, "p": 0.001, "d": 0.003}, "isotropic_a_MHz": {"HSE06": -10.9, "DD-PBE0": -9.09, "r²SCAN": -7.7, "PBEsol": -4.87, "PBEsol on the mesh": -4.89}, "axial_b_MHz": {"HSE06": 0.84, "DD-PBE0": 0.87, "r²SCAN": 0.91, "PBEsol": 0.82, "PBEsol on the mesh": 0.76}, "principal_values_in_HSE06_MHz": [-12.4, -11.1, -9.22], "quadrupole_coupling_eQVzz/h_MHz": {"HSE06": 27.9, "DD-PBE0": 26.9, "r²SCAN": 25.4, "PBEsol": 24.7, "PBEsol on the mesh": 25.3}, "η_in_HSE06": 0.02}, {"nucleus": "²⁹Si", "count": 2, "place_Å": "0.69 2.31 0.43", "from_the_nearest_atom_with_the_most_spin_Å": 1.96, "neighbours": "3 C at 1.86 to 1.90 Å and 1 B at 1.96 Å", "spin_on_each_atom": {"HSE06": 0.031, "DD-PBE0": 0.028, "r²SCAN": 0.023, "PBEsol": 0.025, "PBEsol on the mesh": 0.026}, "spin_in_its_sphere_in_HSE06": {"s": -0.001, "p": 0.019, "d": 0.009}, "isotropic_a_MHz": {"HSE06": 13.4, "DD-PBE0": 8.93, "r²SCAN": 5.6, "PBEsol": 0.88, "PBEsol on the mesh": -0.28}, "axial_b_MHz": {"HSE06": -7.81, "DD-PBE0": -6.77, "r²SCAN": -5.88, "PBEsol": -5.4, "PBEsol on the mesh": -5.43}, "principal_values_in_HSE06_MHz": [21.7, 20.7, -2.22], "axis_of_b_in_HSE06": "-0.15 0.96 0.25"}, {"nucleus": "¹³C", "count": 2, "place_Å": "-0.84 3.11 -0.28", "from_the_nearest_atom_with_the_most_spin_Å": 3.13, "neighbours": "4 Si at 1.87 to 1.90 Å", "spin_on_each_atom": {"HSE06": 0.065, "DD-PBE0": 0.058, "r²SCAN": 0.053, "PBEsol": 0.047, "PBEsol on the mesh": 0.04}, "spin_in_its_sphere_in_HSE06": {"s": 0.002, "p": 0.04}, "isotropic_a_MHz": {"HSE06": 5.36, "DD-PBE0": 4.11, "r²SCAN": 8.59, "PBEsol": 2.74, "PBEsol on the mesh": 3.4}, "core's_part_of_a_in_HSE06_MHz": -8.43, "axial_b_MHz": {"HSE06": 7.32, "DD-PBE0": 6.53, "r²SCAN": 6.09, "PBEsol": 5.23, "PBEsol on the mesh": 4.04}, "principal_values_in_HSE06_MHz": [20.0, -2.04, -1.87], "axis_of_b_in_HSE06": "-0.51 0.86 0.03"}, {"nucleus": "¹³C", "count": 2, "place_Å": "3.81 0.42 -0.28", "from_the_nearest_atom_with_the_most_spin_Å": 2.85, "neighbours": "4 Si at 1.89 to 1.91 Å", "spin_on_each_atom": {"HSE06": 0.039, "DD-PBE0": 0.034, "r²SCAN": 0.033, "PBEsol": 0.028, "PBEsol on the mesh": 0.028}, "spin_in_its_sphere_in_HSE06": {"s": 0.002, "p": 0.024}, "isotropic_a_MHz": {"HSE06": 5.88, "DD-PBE0": 4.93, "r²SCAN": 7.47, "PBEsol": 3.94, "PBEsol on the mesh": 4.57}, "core's_part_of_a_in_HSE06_MHz": -4.86, "axial_b_MHz": {"HSE06": 4.27, "DD-PBE0": 3.82, "r²SCAN": 3.6, "PBEsol": 3.06, "PBEsol on the mesh": 2.84}, "principal_values_in_HSE06_MHz": [14.4, 1.84, 1.38], "axis_of_b_in_HSE06": "0.90 -0.44 0.02"}, {"nucleus": "²⁹Si", "count": 2, "caution": "Some of these results are doubtful; see the notes after them.", "place_Å": "-0.82 4.88 0.36", "from_the_nearest_atom_with_the_most_spin_Å": 4.74, "neighbours": "4 C at 1.88 to 1.89 Å", "spin_on_each_atom": {"HSE06": 0.007, "DD-PBE0": 0.007, "r²SCAN": 0.005, "PBEsol": 0.007, "PBEsol on the mesh": 0.007}, "spin_in_its_sphere_in_HSE06": {"s": -0.001, "p": 0.004, "d": 0.005}, "isotropic_a_MHz": {"HSE06": 11.9, "DD-PBE0": 9.25, "r²SCAN": 7.69, "PBEsol": 4.67, "PBEsol on the mesh": 1.05}, "axial_b_MHz": {"HSE06": -2.17, "DD-PBE0": -1.93, "r²SCAN": -1.67, "PBEsol": -1.57, "PBEsol on the mesh": -1.14}, "principal_values_in_HSE06_MHz": [14.2, 13.9, 7.57], "axis_of_b_in_HSE06": "-0.34 0.94 0.09", "notes_on_the_results": {"caution": ["Between the one k-point and the mesh, PBEsol differs by over a third in this shell's largest hyperfine coupling, so every method is rough there."]}}, {"nucleus": "²⁹Si", "count": 1, "place_Å": "0.68 0.40 -2.32", "from_the_nearest_atom_with_the_most_spin_Å": 1.93, "neighbours": "3 C at 1.87 to 1.90 Å and 1 B at 1.93 Å", "spin_on_each_atom": {"HSE06": 0.0, "DD-PBE0": 0.001, "r²SCAN": 0.0, "PBEsol": 0.003, "PBEsol on the mesh": 0.005}, "spin_in_its_sphere_in_HSE06": {"s": -0.001, "p": -0.003, "d": 0.004}, "isotropic_a_MHz": {"HSE06": 12.4, "DD-PBE0": 10.3, "r²SCAN": 11.8, "PBEsol": 7.2, "PBEsol on the mesh": 6.51}, "axial_b_MHz": {"HSE06": 0.52, "DD-PBE0": 0.43, "r²SCAN": 0.52, "PBEsol": 0.33, "PBEsol on the mesh": -0.29}, "principal_values_in_HSE06_MHz": [13.4, 12.0, 11.8], "axis_of_b_in_HSE06": "-0.10 -0.06 0.99"}, {"nucleus": "¹³C", "count": 2, "place_Å": "-0.79 -2.33 -0.34", "from_the_nearest_atom_with_the_most_spin_Å": 3.38, "neighbours": "3 Si at 1.86 to 1.89 Å and 1 Al at 1.93 Å", "spin_on_each_atom": {"HSE06": 0.03, "DD-PBE0": 0.029, "r²SCAN": 0.029, "PBEsol": 0.027, "PBEsol on the mesh": 0.028}, "spin_in_its_sphere_in_HSE06": {"s": 0.001, "p": 0.018}, "isotropic_a_MHz": {"HSE06": 2.38, "DD-PBE0": 2.0, "r²SCAN": 3.86, "PBEsol": 1.55, "PBEsol on the mesh": 1.8}, "core's_part_of_a_in_HSE06_MHz": -3.84, "axial_b_MHz": {"HSE06": 3.35, "DD-PBE0": 3.28, "r²SCAN": 3.19, "PBEsol": 2.94, "PBEsol on the mesh": 2.63}, "principal_values_in_HSE06_MHz": [9.07, -1.1, -0.83], "axis_of_b_in_HSE06": "-0.31 0.94 0.12"}], "agreement_between_methods": {"about": "Each is against HSE06. The overlap is 1 − Σ|s − s′|/Σ(|s| + |s′|) over all atoms, and is 1 where their spins are the same. The counts and the mean are over the shells above that have a principal value of 5 MHz or more in HSE06, and the mean is of the changes' sizes, in the principal value whose axis lies nearest to that of HSE06's largest.", "DD-PBE0": {"overlap_of_the_atoms'_spins": 0.94, "shells_with_the_same_sign_of_a": "8 of 8", "same_strongest_shell": true, "mean_change_in_the_largest_principal_value_percent": 16}, "r²SCAN": {"overlap_of_the_atoms'_spins": 0.9, "shells_with_the_same_sign_of_a": "8 of 8", "same_strongest_shell": true, "mean_change_in_the_largest_principal_value_percent": 18}, "PBEsol": {"overlap_of_the_atoms'_spins": 0.86, "shells_with_the_same_sign_of_a": "8 of 8", "same_strongest_shell": true, "mean_change_in_the_largest_principal_value_percent": 42}}, "host_crystal": {"space_group": "P6_3mc", "primitive_cell_Å": ["3.0779 0.0000 0.0000", "-1.5390 2.6655 0.0000", "0.0000 0.0000 10.0772"], "supercell_matrix": [[0, 4, 0], [2, -1, -1], [-5, -2, 0]], "nearest_image_Å": 12.3}, "run_times": ["a rough start in PBEsol or PBEsol+U, an HSE06 relaxation, and the couplings in HSE06 and then in the three other methods, and in PBEsol on a mesh, in VASP (160 atoms): 4,241 s on 16 vCPUs (Intel Xeon)."]}